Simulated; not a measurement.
{"step": "SiIN(CH3)2* → SiN(CH3)2* + I*", "face": "tetragonal MoSi₂(112)", "about": "Part of a network of reactions for the thermal atomic layer deposition of MoSi2 on itself. The slab was cut from the crystal at rev-vdW-DF2's lattice (a = 3.215, c = 7.867 Å), and is 8.3 Å thick, with its lowest 57% of atoms held and Si outermost. In rev-vdW-DF2 it had the lowest surface energy of 19 endings of 9 low-index faces that aren't polar, each in its smallest cell, at chemical potentials midway between those of the film's equilibria with its two neighbouring solids. In rev-vdW-DF2's tests of this slab with Cl, CO and an adatom, a finer k-mesh than the energies' moved an energy of adsorption by up to 0.02 eV (1.8%), a wider cell (where the site was the same) by 0.03 eV (2.3%), and more held layers by 0.09 eV (7.4%), where the percentages are of those energies' mean size. Its outer atoms shift off their symmetric places, in patterns that lie within 0.02 eV a cell of one another. The film is taken to be this form of the crystal, though it may grow in another, or be amorphous.", "method": "Plane-wave PAW DFT in our DFT code. rev-vdW-DF2 made the structures and vibrations, from starts that learned potentials proposed, and r²SCAN+rVV10, optB88-vdW and RPBE are single points on those structures. optB88-vdW is close kin to rev-vdW-DF2, so their agreement shows little, and RPBE has no dispersion, so it binds large fragments too weakly. A star marks what is adsorbed. Each fragment is alone in its cell on a clean face, where a film that grows is crowded and rough. Energies are electronic, with no zero-point energy unless they say so. The slab is Mo24Si60, with its lowest 48 atoms held, in a cell of 1.24 nm² by 25 Å, with a dipole correction. Its k-mesh is 2×2 shifted for structures and 3×3 for energies, which are extrapolated from a Gaussian smearing of 0.2 eV. Each energy had a search for lower electronic states. rev-vdW-DF2's also tested for a magnet, and the other methods have spin only where it found one. Wavenumbers are with the slab held still, so by the reduced mass the stretch of a bond to one of its atoms is too low, by up to about half where that atom is much the lighter. Reactants and products are each at their lowest found, and apart, from runs that aren't among those timed here. Atoms count as bonded within 1.22 times the sum of their covalent radii plus 0.1 Å, and hollows of different stacking aren't told apart.", "search": "The learned potential PET-MAD began 18 scans and 40 guesses with the bonds half made, and refined the lowest, which it also tried at 24 other places. Another learned potential climbed from 32 copies of the lowest tops. DFT tried 3 of the lowest paths, and a lower one may exist. Moves between sites and conformers are taken to be faster than the step. One calculator jumped between all these structures, which is the likely cause of any warning on its trajectory's energy.", "known_errors": ["Against 15 barriers of small molecules on Ru, Rh, Ir and NiAl, derived from measurements (three are those of functionals that match molecular beams, one of them RPBE), the mean absolute error was 0.41 eV (46% of the mean size) in rev-vdW-DF2, 0.50 (55%) in r²SCAN+rVV10, 0.35 (39%) in optB88-vdW and 0.16 (18%) in RPBE. On average rev-vdW-DF2 put the 7 from the gas 0.56 eV (77%) too low, the 5 splittings on the surface 0.29 eV (31%) too low and the 3 recombinations 0.28 eV (22%) too high. In rev-vdW-DF2, 29 differences between them of over 0.2 eV (0.87 on average) were 58% off, and 86% had the right sign. So rev-vdW-DF2 missed our pass mark (0.2 eV and 25%, with differences under 50% off and 85% right in sign). RPBE met it. Trends between faces are barely tested. No measured case had a halogen, a precursor or a large ligand, or was on Mo or a silicide.", "A random 162 steps were searched again on PET-MAD alone, about three times as hard and from another seed. In rev-vdW-DF2 its top was over 0.1 eV lower (about 14% of a typical barrier) in 24, and that much higher in 11. Only 10 of the lower ones were converged saddles that lead to the products, and those were at most 0.5 eV lower.", "As a test of the program alone, VASP made r²SCAN+rVV10 single points on the same structures for 1099 steps of smaller fragments without spin. Its barriers differed from our DFT code's by a mean 0.004 eV (0.6% of their mean size), and by at most 0.03."], "outcome": "The top is a saddle that was converged on DFT's forces, with a negative curvature along its mode. DFT relaxations from its two sides gave the structures before and after it. Those could stop at 0.05 eV/Å, so either may be a shelf and no true minimum.", "top_above_the_reactants_eV": {"rev-vdW-DF2": 0.13, "r²SCAN+rVV10": 0.19, "optB88-vdW": 0.15, "RPBE": 0.1, "range": "0.09 eV, 63% of their mean size (0.06 eV without RPBE)"}, "reaction_energy_eV": {"rev-vdW-DF2": -0.08, "r²SCAN+rVV10": 0.01, "optB88-vdW": -0.09, "RPBE": -0.21, "range": "0.22 eV, of values near zero (0.10 eV without RPBE)", "signs": "too near zero to tell"}, "rates": {"about": "By transition-state theory, at kT/h over the highest in free energy of the top and the two sides, with no tunnelling, diffusion or count of equivalent paths. Where two fragments meet, a constant is per site, and is to be multiplied by both coverages. The adsorbate's atoms vibrate harmonically on a rigid slab, with imaginary modes and those under 50 cm⁻¹ raised to that, which understates the entropy of what is loosely bound.", "°C": [200, 300, 400], "forward": {"rev-vdW-DF2_zero_point_change_to_the_top_eV": -0.01, "rev-vdW-DF2_prefactor_over_the_top_at_300_°C_per_s": "1.8e+12", "log10_rate_constant_per_s": {"rev-vdW-DF2": [11.0, 11.2, 11.4], "r²SCAN+rVV10": [10.3, 10.6, 10.9], "optB88-vdW": [10.8, 11.0, 11.2], "RPBE": [11.3, 11.5, 11.6], "range": [1.0, 0.9, 0.7], "range_without_RPBE": [0.7, 0.6, 0.5]}}, "backward": {"rev-vdW-DF2_zero_point_change_to_the_top_eV": 0.02, "rev-vdW-DF2_prefactor_over_the_top_at_300_°C_per_s": "7.5e+11", "log10_rate_constant_per_s": {"rev-vdW-DF2": [9.4, 9.8, 10.1], "r²SCAN+rVV10": [9.8, 10.1, 10.4], "optB88-vdW": [9.1, 9.6, 9.9], "RPBE": [8.3, 8.9, 9.4], "range": [1.5, 1.2, 1.0], "range_without_RPBE": [0.7, 0.5, 0.5]}}}, "in_rev-vdW-DF2": {"apart": {"SiIN(CH3)2*": "N to 1 Si; Si to 1 Mo and 2 Si", "SiN(CH3)2*": "N to 1 Si; Si to 1 Mo and 2 Si", "I*": "I to 1 Si"}, "along_the_path": {"before": {"eV_against_the_top_on_the_structures_mesh": -0.11, "parting_Si10–I11_Å": 2.52, "bonded": "N to 1 Si; Si to 1 Mo and 2 Si"}, "top": {"eV_against_the_top_on_the_structures_mesh": 0.0, "parting_Si10–I11_Å": 2.68, "bonded": "N to 1 Si; Si to 1 Mo and 2 Si; I to 1 Si"}, "after": {"eV_against_the_top_on_the_structures_mesh": -0.31, "parting_Si10–I11_Å": 3.47, "bonded": "N to 1 Si; Si to 1 Mo and 2 Si; I to 1 Si"}}, "at_the_top": {"bonds_to_the_slab_Å": {"N5–Si(s)": [1.96], "Si10–Si(s)": [2.31, 2.65], "Si10–Mo(s)": [2.46], "I11–Si(s)": [3.06]}, "own_bonds_Å": {"C1–N5": 1.49, "N5–C6": 1.48, "N5–Si10": 1.91, "Si10–I11": 2.68}, "bader_charge_e": -0.5, "bader_charges_e": {"C1": 0.29, "N5": -1.5, "C6": 0.29, "Si10": 0.64, "I11": -0.38}, "work_function_eV": {"clean": 4.58, "with_it": 3.97}, "d_band_centre_of_the_bonded_atoms_when_clean_eV": -0.28, "largest_move_of_a_slab_atom_Å": 0.59, "wavenumbers_cm-1": "28i 36 84 92 126 177 206 217 242 275 304 341 384 437 511 877 1005 1073 1102 1140 1203 1383 1409 1419 1425 1439 1443 2926 2930 3000 3003 3014 3027", "structure_Å": "C1 0.00 0.00 2.72; H2 -0.03 -0.48 3.71; H3 0.23 1.07 2.83; H4 -0.99 -0.11 2.25; N5 1.04 -0.65 1.88; C6 2.35 -0.63 2.58; H7 3.12 -1.05 1.93; H8 2.29 -1.22 3.51; H9 2.62 0.41 2.82; Si10 0.54 -2.33 1.11; I11 -1.07 -3.58 2.85; Si(s) 1.09 0.03 0.05; Mo(s) -0.36 -1.88 -1.14; Si(s) 2.25 -2.84 -0.35; Si(s) -2.05 -3.34 -0.04"}}, "run_times": ["a search for a fragment's poses with the learned potential PET-MAD (95 atoms): 834 s on 16 vCPUs (AMD EPYC).", "a search for a step's saddles with the learned potential PET-MAD (95 atoms): 1,488 s on 16 vCPUs (AMD EPYC).", "rev-vdW-DF2 search for a saddle and its ends in our DFT code, with the learned potential PET-MAD choosing the steps, 2 runs (95 atoms): 144 to 817 s each on 16 vCPUs (AMD EPYC).", "rev-vdW-DF2 relaxation of a slab in our DFT code (84 atoms): 23 s on 16 vCPUs (AMD EPYC).", "rev-vdW-DF2 single point on a slab in our DFT code, with a search for lower electronic states, 3 runs (84 to 95 atoms): 16 to 311 s each on 16 vCPUs (AMD EPYC).", "r²SCAN+rVV10 single point on a slab in our DFT code, with a search for lower electronic states, 2 runs (84 to 95 atoms): 92 to 133 s each on 16 vCPUs (AMD EPYC).", "optB88-vdW single point on a slab in our DFT code, with a search for lower electronic states, 2 runs (84 to 95 atoms): 29 to 76 s each on 16 vCPUs (AMD EPYC).", "RPBE single point on a slab in our DFT code, with a search for lower electronic states, 2 runs (84 to 95 atoms): 41 to 51 s each on 16 vCPUs (AMD EPYC).", "searches for saddles and their ends with a learned potential, and not DFT (95 atoms): 38 s on one shared H100.", "rev-vdW-DF2 force constants of an adsorbate by finite differences in our DFT code, 2 runs (95 atoms): 569 to 669 s each on 16 vCPUs (AMD EPYC)."]}